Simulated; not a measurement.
{"formula": "HfCrAl", "space_group": "Amm2", "property": "magnetic ground state among collinear orders", "method": {"name": "r²SCAN", "program": "dft", "known_error": "On metals of V to Ni other than oxides and halides in our tests, it told rightly whether a magnet has a net moment or is an antiferromagnet in 82 of 96, made strong magnets' net moments 14% too large on average, and gave moments to 13 of 22 that have no magnetic order. Its competing phases and elements may have used any of our builds. Put on one zero, their energies agreed within 0.13 meV per atom in nine of ten, but about one magnetic run in fifty ended in another state."}, "notes": ["The moments are spins alone, and a site's is that within a sphere whose radius is about 0.4 of its atom's shortest bond.", "A label such as Hf1 counts that element's sites, in the structure's order.", "The values with spin–orbit coupling rest on a further run, with no atom moved and the spins started along c. All the others leave it out.", "The polarisation is averaged over about 0.1 eV.", "Moments that are too large can reverse the polarisation's sign, as they do in iron.", "r²SCAN puts the magnetic metals Cr, Fe and Co too low in energy beside many of their compounds, so one that has been made can seem unstable, most of all where that element is among its competing phases.", "In our tests r²SCAN made most magnetic metals' net moments too large, a few by over half. A weak moment can be several times too large, and even a large one may not be real.", "r²SCAN's large moments on Cr made several metals' volumes over 5% too large in our tests."], "caution": "Some of these results are doubtful; see the notes after them.", "values": {"magnetic_order": "ferrimagnetic", "kind_of_order_is_decided_in_this_method": true, "net_moment_μB_per_formula_unit": 1.18, "magnetisation_T": 0.27, "site_moments_μB": {"Hf1": -0.23, "Hf2": -0.24, "Cr1": -2.54, "Cr2": 2.92, "Cr3": 2.62}, "spin_polarisation_at_fermi_level_percent": 6, "with_spin_orbit": {"sizes_of_spin_moments_μB": {"Hf": 0.24, "Cr": {"from": 2.55, "to": 2.91}}, "net_spin_moment_μB_per_formula_unit": 1.16}, "without_it_on_the_same_k_points": {"sizes_of_spin_moments_μB": {"Hf": 0.25, "Cr": {"from": 2.55, "to": 2.92}}, "net_spin_moment_μB_per_formula_unit": 1.14}, "list_of_orders": [{"order": "the ground state's order (spins opposed in all of the Cr1–Cr3 pairs at 2.48 Å, all at 2.74 Å, none of the Cr2–Cr3 pairs at 4.51 Å and all of the Cr1–Cr2 pairs at 5.20 Å)", "energy_meV_per_magnetic_atom": 0}, {"order": "spins opposed in all of the Cr1–Cr3 pairs at 2.48 Å, half at 2.74 Å, half of the Cr2–Cr3 pairs at 4.51 Å and none of the Cr1–Cr2 pairs at 5.20 Å", "energy_meV_per_magnetic_atom": 42}, {"order": "spins opposed in all of the Cr1–Cr3 pairs at 2.48 Å, all at 2.74 Å, half of the Cr2–Cr3 pairs at 4.51 Å and half of the Cr1–Cr2 pairs at 5.20 Å", "energy_meV_per_magnetic_atom": 57}]}, "structure": {"cell": {"a": 8.48, "b": 5.352, "c": 8.959}, "sites": [["Hf", "4c", 0.1791, 0, 0], ["Hf", "4c", 0.3085, 0, 0.3332], ["Cr", "2a", 0, 0, 0.4982], ["Cr", "2b", 0.5, 0, 0.8348], ["Cr", "4d", 0, 0.2405, 0.2619], ["Al", "4c", 0.2443, 0, 0.6709], ["Al", "4e", 0.5, 0.243, 0.0794]], "relaxed_in": "r²SCAN", "starting_structure": "a calculated one from the Materials Project"}, "ground_state": {"method": "r²SCAN", "program": "dft", "energy_above_hull_meV_per_atom": 65}, "notes_on_the_results": {"notes": ["By their coarse meshes of k-points, the list's energies can be several meV off.", "Spins are opposed in all of the Cr1–Cr3 pairs at 2.48 Å and in none of the Cr3–Cr3 pairs at 2.57 Å.", "This is the lowest state found from 17 collinear starts. The list's distances and energies, per Cr, are from rougher runs with fewer k-points, on the structure relaxed from parallel spins. Some spins of a parallel start turned over by themselves, so there is no relaxed parallel state to compare with. The list leaves out further states, from +102 up."]}}